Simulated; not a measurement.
{"material": "amorphous SiO₂/largely crystalline HfO₂ with an oxide layer of 75% Mo and 25% Ba", "family": "dipole layers between amorphous silica and largely crystalline hafnia", "design": {"dopant": "Mo", "codopant": "Ba", "share": 25}, "added_cations_1e14_per_cm2": {"Ba": 1.81, "Mo": 5.44}, "method": "Learned potentials made this structure. NEP89 quenched the two films, and PET-MAD relaxed them, and then, with every mass set to 25 u, melted the middle of the stack at 5000 K, held it at 3200 K for 4.5 ps, cooled it to 1400 K in 9 ps and then to 100 K, and relaxed it. r²SCAN at 500 eV (PAW, Γ point, dipole correction) then relaxed it for up to 12 steps, towards 0.12 eV/Å. Atoms tagged 0 stayed where the potentials put them, and those tagged 2 moved as one body. The undoped stacks' and crystalline oxides' values were calculated beforehand in the DFT code, with the same PAW files. A threshold shift is the vacuum step of a blank, which is the same stack with a layer of HfO₂, less this stack's.", "check_against_measurements": "This method missed its check: for six elements, differences between mean shifts were 0.32 V off, where 0.25 was allowed and predicting no change gives 0.44. That supports a large change's direction, and not its size. The other quantities are unchecked. No measured shift was compared for Ba. No measured shift was compared for Mo.", "limits": "There is no silicon channel, gate metal or fixed charge, and the layer was put at the interface by hand. The potentials have no explicit long-range electrostatics. PET-MAD's energies favour large dipoles more than r²SCAN's do, so it probably exaggerates differences between layers. The slab's free faces can set its gap. The melt's height is fixed by an assumed volume for each oxide, which the added thickness mostly repeats.", "note": "This is one small glass. Its step scatters from glass to glass by 0.6 to 1.2 V, depending on the layer, so only the mean of many is a prediction. A state's shares are as the DFT code divides it among the atoms, and another division would give other shares.", "zero_of_the_shifts": "The blank only adds HfO₂ to HfO₂, which should shift nothing, yet its vacuum step lies 0.26 ± 0.05 V from that of the stack with no layer, for an unknown cause. So the zero of these shifts is unsure by about that much, and those from the blank were mostly more negative than the measured ones.", "threshold_shift_of_all_cells_V": {"mean": -0.727, "standard_error": 0.089, "cells": 125, "mean_from_the_stack_with_no_layer": -0.458}, "r2SCAN": {"vacuum_step_hafnia_less_silica_eV": -0.708, "slab_gap_eV": 2.992, "highest_filled_state_shares": {"Si": 0.0, "O": 0.96, "Hf": 0.04, "Mo": 0.0, "Ba": 0.0}, "lowest_empty_state_shares": {"Si": 0.0, "O": 0.38, "Hf": 0.03, "Mo": 0.58, "Ba": 0.01}, "threshold_shift_V": -0.71, "largest_force_left_eV_per_angstrom": 0.09, "dopants": {"Ba": {"effective_coordination_number": 7.7, "oxygen_bond_angstrom": 2.881, "share_of_its_oxygens_on_Si": 0.06, "share_of_its_oxygens_on_Hf": 0.53}, "Mo": {"effective_coordination_number": 3.85, "oxygen_bond_angstrom": 1.781, "share_of_its_oxygens_on_Si": 0.16, "share_of_its_oxygens_on_Hf": 0.48}}, "Si_O_Si_bridges": 46, "oxygens_on_one_Si": 4, "O_O_bonds": 0}, "structure_from_the_learned_potentials": {"cell_angstrom": [10.5, 10.5, 31.0], "elements": "Si O O Si Si Si Si O O Si Si O Si O O O O O O Si O O Si O O O O Si O Si O Si O O O O O O Si O O O Si O Si O Si Si O Si O Si Si O O Si O O O O O O O Si O Si O O O O O O O O O Hf Hf Hf O O O Hf O Hf O Hf O Hf Hf Hf O O O Hf O O Hf Hf O O Hf Hf O O O Hf O O Hf O O Hf O O O O O Hf Hf O O Hf O O Hf O O Hf Hf O O O O O O O O O O O Hf O O O O Mo O O O O Mo O O O O O Ba O O O Mo O O Mo O Mo Ba O O O O Mo", "tags": "0001100000110101011101100110010111110111010011111000110111100100101010101212122222122221221121121121212111221112112121221122122221112112112111221111111111111111111111111111", "positions_angstrom": [[0.76, 0.581, 6.178], [4.452, 4.374, 8.344], [8.65, 3.185, 7.067], [3.972, 3.499, 12.426], [10.045, 5.123, 10.597], [4.683, 7.5, 6.878], [5.706, 1.906, 6.271], [0.191, 9.733, 6.885], [2.17, 0.05, 5.526], [8.631, 1.666, 6.478], [6.252, 7.409, 10.917], [4.666, 7.395, 10.645], [9.533, 9.768, 8.027], [9.349, 6.052, 16.479], [4.379, 6.017, 6.265], [0.88, 4.48, 11.27], [1.183, 1.844, 7.103], [1.312, 0.667, 11.258], [8.87, 4.964, 11.678], [7.775, 0.867, 12.883], [5.341, 3.475, 6.006], [5.505, 10.184, 9.77], [8.042, 5.803, 12.773], [3.704, 10.429, 7.781], [3.813, 7.754, 8.233], [3.943, 10.276, 11.9], [10.349, 6.716, 10.286], [9.352, 4.511, 7.671], [2.787, 3.875, 6.367], [2.117, 5.452, 11.668], [4.206, 8.718, 5.887], [6.678, 3.479, 14.193], [10.062, 10.118, 9.544], [1.352, 5.159, 17.957], [0.51, 1.549, 18.178], [6.41, 0.885, 11.979], [7.197, 1.58, 5.728], [6.412, 8.855, 11.657], [3.625, 3.374, 9.397], [6.741, 6.351, 12.011], [8.646, 0.603, 7.721], [4.217, 3.805, 10.85], [1.56, 3.396, 7.315], [2.054, 3.38, 8.86], [3.34, 7.33, 9.735], [3.061, 4.796, 12.797], [0.837, 7.747, 11.099], [2.589, 0.651, 12.291], [2.077, 8.296, 10.157], [7.62, 7.162, 8.026], [9.89, 1.242, 5.485], [4.726, 0.668, 8.811], [5.503, 10.174, 11.398], [3.115, 2.143, 12.604], [8.622, 8.436, 8.023], [10.346, 10.434, 11.117], [7.096, 7.053, 9.569], [3.856, 1.759, 9.616], [5.308, 3.44, 13.331], [9.582, 4.357, 9.267], [0.354, 4.46, 7.036], [0.014, 8.95, 11.771], [4.675, 0.869, 5.551], [4.265, 4.461, 6.72], [9.132, 0.701, 11.949], [3.661, 10.243, 6.156], [2.739, 5.865, 10.179], [8.454, 5.859, 7.442], [1.519, 6.844, 12.28], [5.608, 1.663, 7.888], [7.668, 2.241, 13.773], [6.298, 7.531, 7.139], [10.29, 8.367, 18.012], [6.605, 1.559, 25.513], [7.702, 4.917, 21.58], [5.167, 1.558, 23.987], [6.359, 1.376, 19.402], [10.422, 5.053, 23.983], [6.279, 10.306, 23.7], [9.05, 5.052, 25.451], [3.753, 6.813, 23.508], [10.417, 1.557, 23.984], [7.715, 1.076, 17.955], [5.164, 8.559, 23.993], [3.751, 10.311, 23.505], [7.752, 10.306, 25.085], [9.011, 3.297, 23.5], [3.464, 6.935, 21.238], [7.755, 6.805, 25.085], [7.756, 3.302, 25.083], [10.187, 3.919, 19.65], [5.116, 3.012, 19.769], [3.794, 8.563, 25.465], [8.43, 7.04, 18.113], [4.973, 4.988, 21.593], [9.005, 6.807, 23.5], [3.738, 10.28, 21.382], [8.909, 10.208, 21.459], [1.353, 8.558, 25.512], [10.232, 5.108, 21.889], [2.502, 6.807, 25.089], [9.134, 3.418, 21.381], [6.288, 3.306, 23.692], [9.855, 1.558, 21.842], [10.2, 8.49, 21.781], [3.746, 3.286, 21.254], [1.038, 3.305, 23.692], [6.611, 5.054, 25.513], [9.152, 10.083, 17.791], [1.055, 7.452, 15.271], [2.391, 8.696, 21.36], [2.504, 3.305, 25.086], [6.394, 7.604, 14.344], [2.288, 3.353, 19.618], [1.031, 6.807, 23.699], [4.955, 8.592, 21.899], [1.029, 10.308, 23.699], [8.684, 6.69, 21.445], [2.5, 10.308, 25.089], [9.046, 8.557, 25.455], [4.581, 7.43, 19.681], [6.222, 8.595, 20.188], [3.795, 1.558, 25.461], [3.76, 3.304, 23.504], [6.455, 4.656, 19.955], [6.28, 6.808, 23.701], [1.358, 5.055, 25.512], [10.416, 8.558, 23.985], [5.171, 5.055, 23.988], [1.89, 0.034, 13.64], [1.617, 2.119, 15.567], [6.591, 6.902, 16.918], [9.002, 10.308, 23.498], [1.903, 6.809, 19.746], [4.551, 5.68, 15.757], [6.606, 8.556, 25.515], [3.366, 1.557, 17.971], [7.68, 8.46, 21.636], [1.353, 1.561, 25.514], [7.612, 2.894, 20.116], [0.66, 8.448, 19.939], [2.481, 1.331, 20.849], [3.799, 5.056, 25.457], [9.045, 1.552, 25.458], [10.068, 0.276, 15.96], [1.285, 0.468, 15.37], [2.477, 5.049, 21.263], [7.138, 6.698, 19.883], [9.899, 10.163, 19.737], [7.66, 10.161, 13.958], [5.856, 5.259, 16.795], [7.658, 8.885, 18.696], [6.452, 3.63, 15.815], [7.546, 4.813, 13.933], [2.312, 10.038, 16.387], [9.764, 6.725, 19.746], [3.164, 7.672, 17.271], [7.577, 4.903, 18.157], [8.383, 8.665, 16.311], [5.586, 9.579, 16.061], [1.245, 4.877, 19.65], [4.956, 10.283, 19.713], [4.968, 5.062, 18.295], [10.258, 6.368, 14.948], [9.071, 6.846, 13.53], [2.054, 1.189, 18.965], [9.36, 3.309, 17.007], [0.364, 4.815, 14.604], [4.784, 1.553, 21.928], [7.174, 0.254, 20.762], [2.046, 9.868, 19.085], [6.938, 8.95, 15.21]]}, "structure_after_r2SCAN": {"cell_angstrom": [10.5, 10.5, 31.0], "elements": "Si O O Si Si Si Si O O Si Si O Si O O O O O O Si O O Si O O O O Si O Si O Si O O O O O O Si O O O Si O Si O Si Si O Si O Si Si O O Si O O O O O O O Si O Si O O O O O O O O O Hf Hf Hf O O O Hf O Hf O Hf O Hf Hf Hf O O O Hf O O Hf Hf O O Hf Hf O O O Hf O O Hf O O Hf O O O O O Hf Hf O O Hf O O Hf O O Hf Hf O O O O O O O O O O O Hf O O O O Mo O O O O Mo O O O O O Ba O O O Mo O O Mo O Mo Ba O O O O Mo", "tags": "0001100000110101011101100110010111110111010011111000110111100100101010101212122222122221221121121121212111221112112121221122122221112112112111221111111111111111111111111111", "positions_angstrom": [[0.76, 0.581, 6.178], [4.452, 4.374, 8.344], [8.65, 3.185, 7.067], [4.069, 3.444, 12.4], [10.072, 5.067, 10.617], [4.683, 7.5, 6.878], [5.706, 1.906, 6.271], [0.191, 9.733, 6.885], [2.17, 0.05, 5.526], [8.631, 1.666, 6.478], [6.295, 7.34, 10.912], [4.71, 7.331, 10.637], [9.533, 9.768, 8.027], [9.687, 5.68, 16.332], [4.379, 6.017, 6.265], [0.926, 4.426, 11.257], [1.183, 1.844, 7.103], [1.416, 0.631, 11.146], [8.899, 4.858, 11.685], [7.901, 0.8, 12.801], [5.341, 3.475, 6.006], [5.571, 10.175, 9.702], [8.104, 5.738, 12.78], [3.704, 10.429, 7.781], [3.813, 7.754, 8.233], [4.046, 10.238, 11.806], [10.369, 6.667, 10.328], [9.352, 4.511, 7.671], [2.787, 3.875, 6.367], [2.169, 5.386, 11.666], [4.206, 8.718, 5.887], [6.809, 3.354, 14.125], [10.117, 10.078, 9.512], [1.759, 4.657, 17.807], [0.896, 0.985, 18.009], [6.531, 0.819, 11.908], [7.197, 1.58, 5.728], [6.478, 8.801, 11.6], [3.634, 3.366, 9.393], [6.811, 6.296, 12.0], [8.646, 0.603, 7.721], [4.3, 3.772, 10.822], [1.56, 3.396, 7.315], [2.054, 3.38, 8.86], [3.377, 7.284, 9.737], [3.145, 4.736, 12.769], [0.883, 7.69, 11.111], [2.694, 0.608, 12.175], [2.116, 8.239, 10.165], [7.62, 7.162, 8.026], [9.89, 1.242, 5.485], [4.726, 0.668, 8.811], [5.605, 10.133, 11.328], [3.195, 2.094, 12.544], [8.622, 8.436, 8.023], [10.451, 10.395, 11.066], [7.12, 6.996, 9.557], [3.841, 1.741, 9.615], [5.416, 3.338, 13.282], [9.582, 4.357, 9.267], [0.354, 4.46, 7.036], [0.095, 8.926, 11.751], [4.675, 0.869, 5.551], [4.265, 4.461, 6.72], [9.248, 0.665, 11.874], [3.661, 10.243, 6.156], [2.781, 5.812, 10.171], [8.454, 5.859, 7.442], [1.574, 6.779, 12.281], [5.608, 1.663, 7.888], [7.846, 2.21, 13.606], [6.298, 7.531, 7.139], [10.668, 7.918, 17.841], [7.055, 1.079, 25.374], [8.171, 4.45, 21.439], [5.617, 1.078, 23.848], [6.815, 0.918, 19.284], [10.873, 4.573, 23.844], [6.73, 9.826, 23.561], [9.5, 4.572, 25.312], [4.204, 6.333, 23.369], [10.867, 1.077, 23.845], [8.178, 0.656, 17.838], [5.615, 8.079, 23.854], [4.202, 9.831, 23.366], [8.203, 9.826, 24.946], [9.462, 2.817, 23.361], [3.917, 6.475, 21.063], [8.205, 6.325, 24.946], [8.206, 2.822, 24.944], [10.625, 3.425, 19.496], [5.557, 2.542, 19.616], [4.244, 8.083, 25.326], [8.856, 6.633, 18.008], [5.425, 4.508, 21.446], [9.456, 6.327, 23.362], [4.212, 9.811, 21.26], [9.371, 9.735, 21.327], [1.803, 8.078, 25.373], [10.696, 4.631, 21.739], [2.953, 6.327, 24.951], [9.593, 2.942, 21.236], [6.738, 2.826, 23.553], [10.308, 1.084, 21.706], [10.658, 7.999, 21.649], [4.192, 2.819, 21.084], [1.489, 2.825, 23.553], [7.061, 4.573, 25.374], [9.621, 9.704, 17.689], [1.321, 7.188, 15.137], [2.837, 8.244, 21.148], [2.954, 2.825, 24.947], [6.607, 7.505, 14.319], [2.729, 2.852, 19.457], [1.482, 6.327, 23.56], [5.399, 8.12, 21.758], [1.48, 9.828, 23.56], [9.136, 6.227, 21.319], [2.95, 9.828, 24.95], [9.496, 8.077, 25.316], [5.03, 7.0, 19.539], [6.684, 8.143, 20.06], [4.246, 1.078, 25.322], [4.211, 2.824, 23.365], [6.906, 4.195, 19.832], [6.73, 6.328, 23.563], [1.809, 4.575, 25.373], [10.867, 8.078, 23.846], [5.622, 4.575, 23.849], [2.016, -0.095, 13.481], [1.876, 1.913, 15.501], [6.997, 6.553, 16.901], [9.452, 9.828, 23.359], [2.358, 6.314, 19.569], [4.91, 5.402, 15.737], [7.056, 8.076, 25.376], [3.776, 1.063, 17.822], [8.135, 8.0, 21.512], [1.803, 1.081, 25.375], [8.052, 2.429, 19.995], [1.096, 7.944, 19.795], [2.898, 0.781, 20.643], [4.249, 4.576, 25.318], [9.496, 1.072, 25.319], [10.374, -0.026, 15.802], [1.575, 0.254, 15.259], [2.939, 4.576, 21.091], [7.589, 6.243, 19.771], [10.403, 9.687, 19.63], [7.803, 10.122, 13.906], [6.215, 4.936, 16.762], [8.136, 8.472, 18.6], [6.675, 3.301, 15.745], [7.575, 4.764, 13.941], [2.68, 9.773, 16.133], [10.21, 6.274, 19.612], [3.553, 7.402, 17.073], [7.965, 4.448, 18.016], [8.731, 8.413, 16.132], [5.962, 9.376, 16.166], [1.702, 4.379, 19.5], [5.415, 9.822, 19.582], [5.364, 4.684, 18.27], [10.494, 6.157, 14.789], [9.201, 6.738, 13.483], [2.47, 0.626, 18.789], [9.821, 2.924, 16.907], [0.581, 4.647, 14.279], [5.216, 1.088, 21.774], [7.641, -0.202, 20.64], [2.48, 9.307, 18.797], [7.24, 8.825, 15.167]]}, "run_times": ["melt and quench of 2 cells with the learned potential PET-MAD, 64 runs (172 atoms): 2,215 to 5,011 s each on 4 vCPUs (AMD EPYC, Intel Xeon).", "r²SCAN relaxation, 128 runs (172 atoms): 112 to 2,247 s each on 16 vCPUs (AMD EPYC, Intel Xeon).", "HSE06 single point, 4 runs (172 atoms): 556 to 752 s each on 16 vCPUs (AMD EPYC, Intel Xeon)."]}